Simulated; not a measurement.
{"formula": "C22H30O4S2Si2", "space_group": "P-1", "property": "Bader charges", "method": {"name": "r²SCAN+rVV10, with Bader's analysis of an all-electron density by linearised augmented plane waves (LAPW), on the structure that was relaxed by PAW", "program": "dft", "known_error": "We give no figure for the error by LAPW, which is used since the crystal has a C–C bond under 1.3 Å. How the electrons of a short C–C bond, triple or double, are divided between its two carbons is sensitive to the method and the basis, so those carbons' own charges are less sure than an element's mean."}, "notes": ["Sites are numbered by element in the order of the structure's list, and are given only where an element's atoms differ by 0.05 e or more.", "A Bader charge is not an oxidation state: in a salt it's usually smaller, and in an alloy it also counts how the atoms share the space.", "Our own script averages the atoms' charges, and gives any maximum of the density on a bond between two like atoms of a non-metal or metalloid to those atoms.", "The remaining notes are on the crystal's structure and ground state.", "In a crystal of molecules, the gap in r²SCAN+rVV10 was typically 35 to 45% narrower than by G₀W₀ in our tests."], "caution": "The crystal's structure or ground state is in some doubt; see the notes after the results.", "values": {"mean_charges_e": {"H": 0.04, "Si": 2.97, "C": -0.31, "O": -1.38, "S": 2.64}, "charges_of_unlike_sites_e": {"H1": 0.04, "H2": 0.07, "H3": 0.01, "H4": 0.0, "H5": 0.11, "H6": 0.0, "H7": 0.01, "H8": 0.0, "H9": 0.02, "H10": 0.01, "H11": 0.03, "H12": 0.03, "H13": 0.06, "H14": 0.07, "H15": 0.1, "C1": 0.0, "C2": -0.75, "C3": 0.01, "C4": -0.75, "C5": -0.41, "C6": -0.01, "C7": -0.76, "C8": -0.17, "C9": -0.5, "C10": -0.16, "C11": 0.07}, "mean_basin_volumes_Å3": {"H": 6.6, "Si": 4.4, "C": 12.9, "O": 18.2, "S": 6.9}}, "structure": {"cell": {"a": 5.631, "b": 9.516, "c": 11.12, "alpha": 86.59, "beta": 82.04, "gamma": 86.68}, "sites": [["H", "2i", -0.083, 0.1806, 0.175], ["H", "2i", 0.0771, 0.0313, 0.7101], ["H", "2i", 0.0262, 0.3425, 0.4616], ["H", "2i", 0.1876, 0.5019, 0.0345], ["H", "2i", 0.0787, 0.8383, 0.1307], ["H", "2i", 0.2597, 0.6795, 0.8847], ["H", "2i", 0.3357, 0.7427, 0.7337], ["H", "2i", 0.2895, 0.4253, 0.3957], ["H", "2i", 0.2497, 0.2469, 0.367], ["H", "2i", 0.4063, 0.4975, 0.1356], ["H", "2i", 0.3295, 0.3399, 0.0776], ["H", "2i", 0.3818, 0.9125, 0.5691], ["H", "2i", 0.3414, 0.7222, 0.1001], ["H", "2i", 0.4338, 0.7043, 0.471], ["H", "2i", 0.3032, 0.8782, 0.0046], ["Si", "2i", 0.0196, 0.4082, 0.2408], ["C", "2i", 0.0396, 0.0165, 0.619], ["C", "2i", 0.1847, 0.7208, 0.8036], ["C", "2i", 0.1767, 0.9307, 0.4188], ["C", "2i", 0.158, 0.3505, 0.38], ["C", "2i", 0.1744, 0.4331, 0.7216], ["C", "2i", 0.2127, 0.949, 0.539], ["C", "2i", 0.2577, 0.4422, 0.1099], ["C", "2i", 0.2698, 0.8308, 0.0968], ["C", "2i", 0.328, 0.3444, 0.684], ["C", "2i", 0.3624, 0.856, 0.3375], ["C", "2i", 0.4876, 0.7405, 0.3767], ["O", "2i", 0.3156, 0.0987, 0.8544], ["O", "2i", 0.3383, 0.0733, 0.1829], ["S", "2i", 0.4308, 0.9284, 0.1849]], "relaxed_in": "r²SCAN+rVV10", "starting_structure": "a measured one from the Crystallography Open Database"}, "ground_state": {"method": "r²SCAN+rVV10", "program": "dft", "energy_above_hull_meV_per_atom": 332, "magnetic_order": "none"}, "notes_on_the_results": {"notes": ["The remaining notes are on the crystal's structure and ground state.", "The crystal's relaxation moved far from the starting structure.", "Its volume ends 6% smaller and its cell's b ends 8% shorter than in the measured structure from which it began. The calculation leaves out thermal and zero-point expansion."]}, "run_times": {"this_property": ["r²SCAN+rVV10 all-electron LAPW single point with Bader charges (60 atoms, 72 k-points): 11 min on 16 vCPUs (Intel Xeon)."]}}